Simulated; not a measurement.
{"formula": "Ca2Rh5B2Sb", "space_group": "P4/mbm", "property": "optical response and colour of a metal", "method": {"name": "r²SCAN", "program": "dft", "known_error": "In our tests on 21 metals, its reflectance near 633 nm missed the measured one by 4 percentage points in the median, but by 19 to 28 in copper, TiN and AuAl₂, and in an earlier test by 38 in VN."}, "notes": ["The spectrum is that of independent particles, without local fields or spin–orbit coupling. The free electrons' damping isn't calculated, but taken as 0.1 eV. The transitions between bands are smeared by 0.1 eV, and their lifetimes, which would smooth peaks and dips, are left out.", "A reflectance is a flat surface's at normal incidence, and the colour is that of its mirror reflection in daylight. They and ε are means over polarisations. The film is free-standing and has that mean ε, and the sunlight is AM1.5G. The sphere is far smaller than the wavelength, and a value for a range is a mean over photon energy.", "The lowest plasmon is taken as the first energy at which ε₁ rises through zero with an ε₂ under 2, or under 5 if that zero is sharp. The strongest peak of energy loss can lie far higher. Over 8 eV ε₁ often grazes zero, so the plasmon can be many eV wide, and another zero could have counted. Its energy hasn't been tested against measurement."], "structure": {"cell": {"a": 9.676, "c": 3.114}, "sites": [["Ca", "4g", 0.1761, 0.6761, 0], ["Rh", "2c", 0, 0.5, 0.5], ["Rh", "8j", 0.0704, 0.2258, 0.5], ["B", "4g", 0.3797, 0.8797, 0], ["Sb", "2a", 0, 0, 0]], "relaxed_in": "r²SCAN", "starting_structure": "a calculated one from the Alexandria database"}, "values": {"unscreened_plasma_energy_of_free_electrons_eV": 2.83, "least_unscreened_plasma_energy_over_polarisations_eV": 2.56, "polarisation_of_plasmon_and_onset": "along c", "lowest_plasmon_eV": 12.73, "interband_onset_eV": null, "reflectance_percent": {"450 nm": 44, "550 nm": 51, "633 nm": 48, "650 nm": 47}, "permittivity_at_633_nm": {"ε1": 6.8, "ε2": 19}, "interband_ε2": {"0.5 eV": 55, "0.75 eV": 36, "1 eV": 21, "1.25 eV": 18, "1.5 eV": 16, "2 eV": 19, "3 eV": 12, "5 eV": 9.9}, "colour_CIELAB": {"L*": 76, "a*": -2, "b*": 6, "C*": 6}, "sunlight_absorbed_by_an_opaque_piece_percent": 49, "daylight_through_a_10_nm_film_percent": 26, "width_of_hyperbolic_range_eV": 0.0, "absorption_of_a_small_sphere_in_water_um2_per_um3": {"400 to 700 nm": 15, "700 to 1350 nm": 6.7}, "mean_interband_ε2_from_800_to_2500_nm": 28}, "ground_state": {"method": "r²SCAN", "program": "dft", "energy_above_hull_meV_per_atom": 35, "magnetic_order": "none"}, "notes_on_the_results": {"notes": ["The free electrons' plasma energy is 2.83 eV (2.6 across c and 3.3 along c). The plasmon is given for light polarised along c, where the crystal conducts best. That polarisation's ε₁ first rises through zero at 0.42 eV, but with an ε₂ of 63 that is too damped to count as a plasmon. The lowest zero that is sharp, or has little loss, is the plasmon at 12.73 eV.", "For light polarised along c, the ε₂ of the transitions between bands is already over 1 at 0.3 eV, the lowest energy that is looked at, so no onset is given. A clear window, in which it stays under 1 just above the plasmon, is looked for only where the plasmon lies under 5 eV.", "At 633 nm, by axis, ε is 5.8 + 22i across c and 8.7 + 13i along c. Depending on the polarisation, it reflects 51% across c and 41% along c, a contrast of 11 points by the unrounded values.", "The absorption of a small sphere of it in water has no strong, clear peak between 0.5 and 5 eV, but rises to 40 μm² per μm³ by 5 eV. The sphere's plasmon needs ε₁ near −3.5 and a small ε₂.", "From 0.78 eV to 1.49 eV, ε₁ is negative for one polarisation and positive for another, and that is the widest of several such stretches. But to count as hyperbolic it has to be larger in size than ε₂ in both, and no such range is 0.05 eV wide. Within that stretch it comes nearest at 1.39 eV, where ε is 7.6 + 20i across c and −3.6 + 9.5i along c."]}, "run_times": {"this_property": ["r²SCAN single point with independent-particle optics (20 atoms, 224 k-points, 112-point k-mesh for the optics, 287 bands, k·p interpolation between the k-points): 5.7 min on 4 vCPUs (Intel Xeon)."]}}